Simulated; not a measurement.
{"formula": "Cs2KPuBr5", "space_group": "Cmc2_1", "property": "magnetic ground state among collinear orders", "method": {"name": "r²SCAN+U (U = 1 eV on Pu)", "program": "dft", "known_error": "Our tests don't give its error for the magnetic order of a compound of Np or Pu, and it can choose the wrong order, or give one to a crystal that really has none."}, "notes": ["The moments are spins alone, and a site's is that within a sphere whose radius is about 0.4 of its atom's shortest bond.", "The values with spin–orbit coupling rest on a further run, with no atom moved and the spins started along c. All the others leave it out. A small change in an actinide's spin doesn't show that the coupling matters little.", "In our tests, r²SCAN+U put plutonium's dihalides, Pu₂Cl₅ and Pu₂Br₅ 40 to 110 meV per atom below mixtures of the metal and the trihalide. That is doubtful, since a study of the phase diagram of Pu and PuCl₃ found no lower chloride (Los Alamos report LADC-5728).", "The moments on plutonium are the spins alone, without the orbital moment, which opposes the spin and is usually as large or larger. The real moments on plutonium, and their order, may be quite different, or they may vanish. With five 5f electrons plutonium's real moment is about 1 μB at most, and with six it is zero, so a larger spin here doesn't mean a larger real moment.", "The ground state's two gaps alone don't show whether spin–orbit coupling has inverted the bands.", "With spin–orbit coupling a gap in r²SCAN+U is usually too narrow, unless the bands are inverted, so it needn't be nearer the real one than the gap without."], "caution": "Some of these results are doubtful; see the notes after them.", "values": {"magnetic_order": "ferromagnetic", "kind_of_order_is_decided_in_this_method": false, "net_moment_μB_per_formula_unit": 6.0, "magnetisation_T": 0.18, "site_moments_μB": {"Pu": 5.59}, "with_spin_orbit": {"sizes_of_spin_moments_μB": {"Pu": 5.42}, "net_spin_moment_μB_per_formula_unit": 5.86}, "without_it_on_the_same_k_points": {"sizes_of_spin_moments_μB": {"Pu": 5.59}, "net_spin_moment_μB_per_formula_unit": 6.0}, "list_of_orders": [{"order": "parallel spins", "energy_meV_per_magnetic_atom": 0}, {"order": "spins opposed in none of the Pu–Pu pairs at 4.69 Å, none at 8.49 Å and all at 10.36 Å", "energy_meV_per_magnetic_atom": 0.1}, {"order": "spins opposed in none of the Pu–Pu pairs at 4.69 Å, half at 8.49 Å and none at 10.36 Å", "energy_meV_per_magnetic_atom": 0.1}, {"order": "spins opposed in none of the Pu–Pu pairs at 4.69 Å, half at 8.49 Å and all at 10.36 Å", "energy_meV_per_magnetic_atom": 0.1}, {"order": "spins opposed in all of the Pu–Pu pairs at 4.69 Å, half at 8.49 Å and half at 10.36 Å", "energy_meV_per_magnetic_atom": 10.6}]}, "structure": {"cell": {"a": 4.694, "b": 20.189, "c": 16.172}, "sites": [["Cs", "4a", 0, 0.0879, 0], ["Cs", "4a", 0, 0.1402, 0.3691], ["K", "4a", 0, 0.4642, 0.2075], ["Pu", "4a", 0, 0.2233, 0.6393], ["Br", "4a", 0, 0.0793, 0.5904], ["Br", "4a", 0, 0.2651, 0.0141], ["Br", "4a", 0, 0.302, 0.2588], ["Br", "4a", 0, 0.371, 0.6738], ["Br", "4a", 0, 0.4928, 0.8909]], "relaxed_in": "r²SCAN+U (U = 1 eV on Pu)", "starting_structure": "a calculated one from the Alexandria database"}, "ground_state": {"method": "r²SCAN+U", "program": "dft", "energy_above_hull_meV_per_atom": 32}, "notes_on_the_results": {"notes": ["By their coarse meshes of k-points, the list's energies can be several meV off.", "The lowest calculated mixture of competing phases rests on the fitted energy of Pu, with which that metal's compounds can be off by 1 eV for each of its atoms. Alloys and other metal-rich compounds of Pu are left out in r²SCAN+U, and one of them might lower the mixture.", "The magnetic order is undecided, since the lowest states are too close to rank with confidence. One of them has opposed spins and no net moment, and the values are for another.", "This is the lowest state found from eight collinear starts. The list's distances and energies, per Pu, are from rougher runs with fewer k-points, on the structure relaxed from parallel spins. The gap depends on the order: in r²SCAN+U and on the same k-points, another state, with opposed spins and no net moment, has a gap that is 0.08 eV wider. The list leaves out further states, from +0.2 up.", "The electrons with a U may settle in several states, and this is the lowest that a search found in this cell."]}}